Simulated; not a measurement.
{"formula": "CaBi2O4", "space_group": "C2/m", "property": "doping limits", "method": {"name": "r²SCAN supercells of the charged native defects, at one k-point, corrected for their size, and set against HSE06's band edges", "program": "VASP 6.6.1, with our DFT code for the band edges and the permittivity, and pydefect 0.10.1 for the correction", "known_error": "Where two crystals' limits differed by 0.75 eV or more, the one with the lower value had reached the higher measured carrier density in 26 of 26 p-type pairs, mostly against three oxides, and 36 of 47 n-type ones, and in wide gaps the limits can be too hopeful by 0.7 eV or more."}, "notes": ["The limits are from vacancies of Ca, Bi and O; interstitial Ca, Bi and O; the antisites O on Ca, O on Bi, Ca on O, Bi on O, Bi on Ca and Ca on Bi. Net charges are in brackets, with any spin. With its electrons paired, each is taken at its usual charges, or, if it has none, at growing charges of both signs, up to one that is too great for it, and beyond 4 only as far as its ions' full charges lead. Unpaired electrons are tried where one of those states has a level for them. A listed state needn't be the defect's stable one anywhere in the gap, and at a high charge may include carriers that the host traps beside it. The supercell has 56 atoms, and its images lie 9.7 Å apart. There, at one mean-value k-point, away from Γ, VASP relaxed 103 defect structures with PBEsol, and then, with r²SCAN, each defect's best at each charge that it held. A relaxation stops, often at its first step in the second functional, once it is predicted to gain under 4 meV more in the first or 8 meV in the second, and that gain is counted. One that runs out of steps may have up to 50 meV left. The size correction (after Kumagai and Oba) uses a static permittivity of 7 to 43 by axis.", "A limit is the Fermi level at which the first of these native defects costs nothing, and says nothing of whether a dopant dissolves or is shallow."], "caution": "Some of these results are doubtful; see the notes after them.", "values": {"host_band_gap_eV": 2.91, "p_type_limit_above_valence_band_eV": 1.2, "n_type_limit_below_conduction_band_eV": 0.14, "growth_for_these_limits": "the best for each doping"}, "structure": {"cell": {"a": 11.241, "b": 3.519, "c": 6.653, "beta": 112.82}, "sites": [["Ca", "2a", 0, 0, 0], ["Bi", "4i", 0.2131, 0, 0.7294], ["O", "4i", 0.1831, 0, 0.3236], ["O", "4i", 0.368, 0, 0.0434]], "relaxed_in": "r²SCAN", "starting_structure": "a calculated one from the Alexandria database"}, "ground_state": {"method": "r²SCAN", "program": "our DFT code", "energy_above_hull_meV_per_atom": 27, "magnetic_order": "none"}, "notes_on_the_results": {"notes": ["Aligned by the mean electrostatic potential, HSE06's valence-band top lies 0.47 eV below r²SCAN's, and its conduction-band bottom 0.25 eV above r²SCAN's, whose gap is 2.19 eV with the supercell's settings. These values leave out spin–orbit coupling, which narrows the ground state's gap by 0.07 eV. The chemical potentials are bounded by the crystal's competing phases, calculated in our DFT code with r²SCAN at 0 K, and by O₂ at 1000 K and 1 bar, with free energies from CODATA and the NIST-JANAF tables. Any lower form of its own formula is ignored. These energies put the crystal 14 meV per atom above its competing phases of other formulas, which is within the functional's error, so it is taken as level with them, which narrows the chemical potentials' range or fixes them.", "p-type limit: 1.20 eV, counted from the valence-band top into the gap. With the Fermi level there, Bi on Ca (+) costs nothing. This is with chemical potentials, counted from the elements at 0 K, of −5.52 eV for Ca, −1.56 eV for Bi and −1.10 eV for O, in equilibrium with O₂ gas at 1000 K and 1 bar, solid Bi₂O₃ from the Materials Project and solid Ca₄Bi₆O₁₃ from the Materials Project.", "In that growth, with the Fermi level at the valence-band top, the formation energies, in the order in which the donors would pin it, are −1.20 eV for Bi on Ca (+), −3.44 eV for Bi on Ca (3+), −2.21 eV for Bi on Ca (2+, spin 1/2), −1.82 eV for the O vacancy (2+), −4.12 eV for Bi on O (5+), −2.42 eV for interstitial Bi (3+), −4.04 eV for Bi on O (6+, spin 1/2), −2.01 eV for Ca on O (4+), −1.95 eV for Bi on O (4+, spin 1/2), −0.54 eV for interstitial Ca (2+), −0.23 eV for Bi on O (3+), 0.62 eV for Ca on O (3+, spin 1/2), 0.48 eV for interstitial Bi (2+, spin 1/2), 0.76 eV for the O vacancy (+, spin 1/2), 2.07 eV for Bi on O (2+, spin 1/2), 2.40 eV for Ca on O (2+), 3.53 eV for O on Bi (2+, spin 1/2), 4.91 eV for O on Ca (2+), 4.05 eV for O on Ca (+, spin 1/2), 4.18 eV for Bi on O (+), 4.51 eV for O on Bi (+) and 5.25 eV for Ca on O (+, spin 1/2). Where a defect costs more at a greater charge, by these energies it never takes that charge with the Fermi level in the gap. For O on Ca (4+), O on Ca (3+), O on Bi (3+) and O on Bi (4+) there is only a rough estimate from PBEsol, by which each would pin the Fermi level later. Bi on Ca (+) has 6 O at 2.36 to 2.42 Å, where Ca had 6 O at 2.33 to 2.39 Å.", "n-type limit: 0.14 eV, counted from the conduction-band bottom into the gap. With the Fermi level there, the Ca vacancy (2−) and interstitial O (2−) cost nothing. The mean of this limit and that from DD-RSH-CAM's edge is too near zero to tell whether n-type doping is hindered. This is with chemical potentials, counted from the elements at 0 K, of −4.48 eV for Ca, 0.00 eV for Bi and −2.14 eV for O, in equilibrium with elemental Bi, solid Bi₂O₃ from the Materials Project and solid Ca₄Bi₆O₁₃ from the Materials Project.", "In that growth, with the Fermi level at the conduction-band bottom, the formation energies, in the order in which the acceptors would pin it, are −0.27 eV for the Ca vacancy (2−), −0.26 eV for interstitial O (2−), −0.10 eV for Ca on Bi (−), 0.00 eV for the Bi vacancy (3−), 1.51 eV for O on Bi (5−), 1.36 eV for O on Ca (4−), 2.53 eV for O on Bi (4−, spin 1/2), 2.14 eV for O on Bi (3−), 1.87 eV for the Bi vacancy (2−, spin 1/2), 2.85 eV for O on Ca (3−, spin 1/2), 1.17 eV for interstitial O (−, spin 1/2), 3.84 eV for Bi on O (3−), 3.10 eV for O on Ca (2−), 3.67 eV for Bi on O (2−, spin 1/2), 4.10 eV for O on Bi (2−, spin 1/2), 4.43 eV for Ca on O (2−), 3.72 eV for Bi on O (−), 4.45 eV for O on Ca (−, spin 1/2), 5.03 eV for Ca on O (−, spin 1/2) and 5.55 eV for O on Bi (−). Where a defect costs more at a greater charge, by these energies it never takes that charge with the Fermi level in the gap. Around the Ca vacancy (2−), its 6 nearest O (at first 2.33 to 2.39 Å away) move about 0.2 Å outwards.", "HSE06 often falls short in a gap this wide. DD-RSH-CAM, a hybrid whose exact exchange follows the crystal's screening in r²SCAN, puts the band edges 3.8 eV apart, by our DFT code and without spin–orbit coupling. In oxides that is often 0.5 eV or more too wide. With its edges in place of HSE06's, the same defects would give a p-type limit of 1.77 eV and an n-type limit of 0.45 eV. In our tests on four oxides and nitrides, published n-type limits lay within about 0.2 eV of DD-RSH-CAM's, and three p-type ones between the two hybrids'.", "Interstitial Bi (5+), interstitial Bi (4+) and O on Ca (5+) are left out, since each doesn't hold that charge here, and takes electrons from the valence band or from distant atoms. Ca on O (4−) and Ca on O (3−) are left out, since each doesn't hold that charge here, and gives electrons to the conduction band or to distant atoms. Whether a defect holds a charge was tested only in PBEsol or r²SCAN, so a state that is left out might be held with the Fermi level between r²SCAN's band edge and HSE06's. The n-type limit lies beyond r²SCAN's own band edge, so such a state could pin the Fermi level sooner. A hole or an electron in a wide orbital that is made of a band's own states is taken to move with that band's edge from r²SCAN to HSE06. The formation energies above include that change, which is 0.94 eV for O on Ca (2+), 0.47 eV for O on Ca (+, spin 1/2) and 0.47 eV for Bi on O (6+, spin 1/2).", "The remaining notes are on the crystal's structure and ground state.", "The crystal lies 27 meV per atom above another structure of this formula, one from the Materials Project in space group C2/c.", "Without spin–orbit coupling, a wide gap in r²SCAN of an oxide of Bi is typically within about 10% of the measured edge of absorption."]}, "run_times": {"this_property": ["Our DFT code, r²SCAN single point (7 atoms, 80 k-points): 6 s on 4 vCPUs (AMD EPYC).", "Our DFT code, HSE06 single point with band energies (7 atoms, 80 k-points, bands at 2 k-points): 36 s on 16 vCPUs (AMD EPYC).", "Our DFT code, r²SCAN single point with band energies (7 atoms, 225 k-points, bands at 4 k-points): 9 s on 4 vCPUs (AMD EPYC).", "Our DFT code, r²SCAN DFPT Γ-point phonons, permittivity and Born charges with their ground state (7 atoms, 120 k-points, further k-points of its own for the field's response): 20 s on 16 vCPUs (AMD EPYC).", "pydefect, finite-size charge corrections, 150 runs: 2 to 3 s each on 4 vCPUs, summing to 5.7 min.", "Our DFT code, r²SCAN DFPT permittivity and Born charges with their ground state (7 atoms, 120 k-points, further k-points of its own for the field's response): 14 s on 16 vCPUs (AMD EPYC).", "Our DFT code, RPA@r²SCAN dielectric matrix at one q-point with its ground state (7 atoms, 6 k-points, 1,089 empty bands, 150 eV screening cutoff): 12 s on 16 vCPUs (AMD EPYC).", "Our DFT code, DD-RSH-CAM single point (7 atoms, 80 k-points): 31 s on 16 vCPUs (AMD EPYC).", "Our DFT code, DD-RSH-CAM's screened stand-in single point with band energies (7 atoms, 80 k-points, bands at 2 k-points): 39 s on 16 vCPUs (AMD EPYC).", "Its runs, timed or not, include those on the perfect crystal, and any on an element, but not those behind its hull of competing phases."]}}